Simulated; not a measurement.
{"material": "amorphous SiO₂/largely crystalline HfO₂ with an oxide layer of 75% Y and 25% Ge", "family": "dipole layers between amorphous silica and largely crystalline hafnia", "design": {"dopant": "Y", "codopant": "Ge", "share": 25}, "added_cations_1e14_per_cm2": {"Ge": 1.81, "Y": 5.44}, "method": "Learned potentials made this structure. NEP89 quenched the two films, and PET-MAD relaxed them, and then, with every mass set to 25 u, melted the middle of the stack at 5000 K, held it at 3200 K for 4.5 ps, cooled it to 1400 K in 9 ps and then to 100 K, and relaxed it. r²SCAN at 500 eV (PAW, Γ point, dipole correction) then relaxed it for up to 12 steps, towards 0.12 eV/Å. Atoms tagged 0 stayed where the potentials put them, and those tagged 2 moved as one body. The undoped stacks' and crystalline oxides' values were calculated beforehand in the DFT code, with the same PAW files. A threshold shift is the vacuum step of a blank, which is the same stack with a layer of HfO₂, less this stack's.", "check_against_measurements": "This method missed its check: for six elements, differences between mean shifts were 0.32 V off, where 0.25 was allowed and predicting no change gives 0.44. That supports a large change's direction, and not its size. The other quantities are unchecked. No measured shift was compared for Ge. Measured with Y alone, in other stacks: −0.14 V for 0.1 nm of its oxide, and −0.22 V for 0.7 nm (Zheng et al., IEEE Transactions on Electron Devices, 2022).", "limits": "There is no silicon channel, gate metal or fixed charge, and the layer was put at the interface by hand. The potentials have no explicit long-range electrostatics. PET-MAD's energies favour large dipoles more than r²SCAN's do, so it probably exaggerates differences between layers. The slab's free faces can set its gap. The melt's height is fixed by an assumed volume for each oxide, which the added thickness mostly repeats.", "note": "This is one small glass. Its step scatters from glass to glass by 0.6 to 1.2 V, depending on the layer, so only the mean of many is a prediction. A state's shares are as the DFT code divides it among the atoms, and another division would give other shares.", "zero_of_the_shifts": "The blank only adds HfO₂ to HfO₂, which should shift nothing, yet its vacuum step lies 0.26 ± 0.05 V from that of the stack with no layer, for an unknown cause. So the zero of these shifts is unsure by about that much, and those from the blank were mostly more negative than the measured ones.", "threshold_shift_of_all_cells_V": {"mean": -0.322, "standard_error": 0.075, "cells": 128, "mean_from_the_stack_with_no_layer": -0.057}, "r2SCAN": {"vacuum_step_hafnia_less_silica_eV": -1.978, "slab_gap_eV": 4.166, "highest_filled_state_shares": {"O": 0.93, "Si": 0.01, "Hf": 0.05, "Y": 0.01, "Ge": 0.0}, "lowest_empty_state_shares": {"O": 0.53, "Si": 0.0, "Hf": 0.29, "Y": 0.06, "Ge": 0.12}, "threshold_shift_V": 0.361, "largest_force_left_eV_per_angstrom": 0.082, "dopants": {"Ge": {"effective_coordination_number": 4.13, "oxygen_bond_angstrom": 1.789, "share_of_its_oxygens_on_Si": 0.22, "share_of_its_oxygens_on_Hf": 0.67}, "Y": {"effective_coordination_number": 5.17, "oxygen_bond_angstrom": 2.243, "share_of_its_oxygens_on_Si": 0.2, "share_of_its_oxygens_on_Hf": 0.76}}, "Si_O_Si_bridges": 43, "oxygens_on_one_Si": 10, "O_O_bonds": 0}, "structure_from_the_learned_potentials": {"cell_angstrom": [10.5, 10.5, 29.0], "elements": "O O O O Si O Si O O O O O Si O O Si Si Si O Si Si O O O Si O Si O O Si O O O Si O O O O O Si Si O O Si O O O O O Si Si O O O O O O Si Si O Si O O O Si Si O O Si O O Si O O Hf Hf O O O O O O O O O Hf Hf O Hf O Hf Hf Hf Hf O O Hf O Hf O O O O O O O O Hf Hf O Hf Hf Hf O O O Hf O O O O O O Hf O Hf O O O O O O Hf Hf O O O Hf O O O O Hf Hf Y O O O Ge O O Y Y O Ge O O Y O Y O O Y O O", "tags": "101100001101111010111001000011101101111100010001011101000000111001010010112112121122211212111222212212111212222211222221211211111212212111122212111111111111111111111", "positions_angstrom": [[2.894, 8.333, 10.026], [8.443, 6.073, 7.714], [6.281, 4.505, 12.228], [5.68, 10.388, 11.894], [9.724, 2.888, 8.195], [2.887, 0.908, 7.899], [4.263, 3.494, 6.867], [10.034, 6.24, 5.704], [0.548, 9.225, 10.102], [6.898, 0.643, 14.21], [4.219, 4.968, 6.2], [10.058, 6.379, 10.144], [3.354, 1.866, 9.167], [4.491, 6.608, 10.812], [1.094, 4.43, 11.617], [7.697, 0.242, 5.725], [2.244, 3.208, 11.592], [8.454, 5.959, 6.08], [9.245, 1.98, 9.49], [4.791, 4.151, 12.728], [4.684, 6.979, 12.389], [3.634, 6.554, 8.062], [2.22, 6.694, 5.898], [9.542, 0.787, 14.456], [1.938, 1.7, 6.813], [7.77, 4.581, 5.49], [6.352, 8.117, 5.984], [4.83, 7.526, 5.84], [7.735, 5.344, 10.156], [5.898, 0.544, 10.466], [8.609, 3.451, 11.65], [3.028, 2.708, 6.111], [8.897, 8.769, 8.836], [9.0, 5.586, 9.17], [8.655, 2.882, 7.007], [8.666, 0.884, 11.972], [6.121, 7.554, 12.748], [1.172, 8.252, 14.333], [2.184, 2.297, 10.229], [8.377, 2.05, 10.883], [7.491, 9.409, 8.368], [9.236, 10.458, 5.281], [0.541, 7.594, 7.798], [8.385, 0.308, 13.479], [6.641, 9.567, 5.252], [3.904, 3.24, 8.459], [10.012, 4.357, 8.83], [6.609, 9.883, 9.602], [6.643, 8.289, 7.567], [3.374, 6.822, 9.626], [7.808, 4.868, 11.751], [1.888, 9.801, 12.173], [7.672, 0.173, 7.359], [3.733, 8.071, 13.226], [0.144, 10.117, 7.566], [0.609, 8.67, 5.397], [5.844, 3.1, 6.696], [0.024, 8.908, 8.646], [0.727, 7.261, 6.198], [7.322, 1.73, 5.172], [0.931, 5.854, 10.848], [3.766, 3.831, 11.513], [2.147, 5.799, 9.807], [1.306, 0.767, 5.641], [0.179, 10.134, 5.936], [1.691, 8.655, 11.075], [0.671, 2.4, 7.614], [4.247, 5.65, 13.291], [3.73, 6.478, 6.464], [7.495, 7.1, 5.438], [4.476, 0.991, 9.884], [7.357, 3.101, 6.079], [7.495, 1.872, 19.497], [10.161, 2.002, 20.213], [7.506, 7.167, 23.4], [0.91, 3.538, 19.685], [7.77, 1.954, 16.549], [8.654, 1.918, 23.827], [5.288, 3.802, 18.142], [8.98, 3.669, 22.014], [8.151, 9.188, 13.304], [7.21, 9.99, 17.867], [3.403, 5.414, 23.825], [1.006, 3.665, 21.822], [0.967, 8.917, 23.78], [0.537, 0.237, 19.508], [6.337, 0.721, 16.259], [8.655, 8.916, 23.828], [6.491, 3.518, 19.721], [6.254, 3.67, 21.815], [3.158, 1.835, 14.616], [4.048, 5.434, 18.393], [9.149, 5.839, 18.134], [7.506, 3.668, 23.401], [3.409, 8.921, 23.824], [6.213, 8.919, 23.769], [4.845, 8.92, 22.294], [8.133, 7.596, 18.775], [10.097, 8.918, 22.305], [3.408, 1.918, 23.823], [1.725, 2.771, 15.979], [3.725, 3.668, 22.006], [2.958, 6.937, 19.217], [2.11, 2.38, 12.961], [2.708, 4.115, 19.106], [3.73, 7.168, 22.014], [5.167, 5.43, 20.195], [4.845, 1.92, 22.294], [7.509, 0.166, 23.401], [0.964, 1.919, 23.782], [10.097, 1.919, 22.306], [2.259, 3.666, 23.404], [6.304, 0.279, 19.594], [10.343, 0.239, 17.655], [8.978, 7.171, 22.009], [6.209, 5.419, 23.772], [2.259, 7.168, 23.405], [6.256, 7.166, 21.813], [1.008, 7.171, 21.82], [7.702, 5.142, 19.429], [3.729, 0.17, 22.007], [0.037, 5.47, 20.052], [10.29, 8.93, 20.242], [2.264, 0.167, 23.406], [4.852, 0.254, 18.187], [6.499, 7.003, 19.75], [4.537, 1.692, 16.141], [8.121, 6.218, 16.549], [5.006, 1.938, 20.165], [0.961, 5.422, 23.773], [6.118, 9.084, 15.646], [8.651, 5.42, 23.824], [4.842, 5.417, 22.296], [5.802, 9.391, 13.544], [6.213, 1.921, 23.768], [8.591, 5.885, 12.714], [5.466, 7.012, 17.991], [7.559, 8.203, 16.824], [5.455, 8.828, 20.085], [8.982, 0.168, 22.015], [1.007, 0.167, 21.825], [6.256, 0.167, 21.815], [1.078, 7.426, 19.665], [10.093, 5.421, 22.3], [9.862, 1.778, 16.24], [1.866, 1.714, 19.111], [2.985, 5.182, 16.62], [2.914, 8.162, 16.341], [1.367, 4.448, 16.368], [1.215, 7.209, 11.796], [1.759, 0.207, 15.126], [2.72, 6.664, 14.844], [3.931, 8.734, 18.145], [0.785, 5.546, 15.162], [2.361, 9.582, 13.85], [4.581, 3.119, 13.914], [3.951, 10.463, 13.999], [0.789, 9.015, 16.545], [0.102, 4.12, 17.662], [3.758, 2.168, 18.193], [1.868, 9.281, 18.789], [0.224, 7.118, 17.896], [9.455, 7.489, 13.833], [9.198, 8.541, 15.824], [6.815, 1.883, 10.461]]}, "structure_after_r2SCAN": {"cell_angstrom": [10.5, 10.5, 29.0], "elements": "O O O O Si O Si O O O O O Si O O Si Si Si O Si Si O O O Si O Si O O Si O O O Si O O O O O Si Si O O Si O O O O O Si Si O O O O O O Si Si O Si O O O Si Si O O Si O O Si O O Hf Hf O O O O O O O O O Hf Hf O Hf O Hf Hf Hf Hf O O Hf O Hf O O O O O O O O Hf Hf O Hf Hf Hf O O O Hf O O O O O O Hf O Hf O O O O O O Hf Hf O O O Hf O O O O Hf Hf Y O O O Ge O O Y Y O Ge O O Y O Y O O Y O O", "tags": "101100001101111010111001000011101101111100010001011101000000111001010010112112121122211212111222212212111212222211222221211211111212212111122212111111111111111111111", "positions_angstrom": [[2.949, 8.299, 10.047], [8.443, 6.073, 7.714], [6.429, 4.48, 12.158], [5.78, 10.382, 11.882], [9.724, 2.888, 8.195], [2.887, 0.908, 7.899], [4.263, 3.494, 6.867], [10.034, 6.24, 5.704], [0.596, 9.217, 10.09], [7.188, 0.538, 14.076], [4.219, 4.968, 6.2], [10.146, 6.379, 10.11], [3.364, 1.864, 9.165], [4.657, 6.595, 10.689], [1.172, 4.418, 11.651], [7.697, 0.242, 5.725], [2.336, 3.205, 11.593], [8.454, 5.959, 6.08], [9.267, 1.944, 9.441], [4.939, 4.143, 12.623], [4.89, 6.966, 12.249], [3.634, 6.554, 8.062], [2.22, 6.694, 5.898], [9.86, 0.649, 14.2], [1.938, 1.7, 6.813], [7.77, 4.581, 5.49], [6.352, 8.117, 5.984], [4.83, 7.526, 5.84], [7.827, 5.351, 10.175], [5.928, 0.566, 10.458], [8.728, 3.388, 11.629], [3.028, 2.708, 6.111], [8.898, 8.775, 8.858], [9.048, 5.61, 9.154], [8.655, 2.882, 7.007], [8.793, 0.776, 11.809], [6.337, 7.512, 12.606], [1.474, 8.19, 14.286], [2.205, 2.297, 10.237], [8.44, 2.012, 10.838], [7.491, 9.409, 8.368], [9.236, 10.458, 5.281], [0.541, 7.594, 7.798], [8.64, 0.173, 13.31], [6.641, 9.567, 5.252], [3.904, 3.24, 8.459], [10.012, 4.357, 8.83], [6.592, 9.898, 9.577], [6.643, 8.289, 7.567], [3.441, 6.805, 9.619], [7.965, 4.827, 11.739], [1.996, 9.788, 12.144], [7.672, 0.173, 7.359], [3.962, 8.069, 13.075], [0.144, 10.117, 7.566], [0.609, 8.67, 5.397], [5.844, 3.1, 6.696], [0.024, 8.908, 8.646], [0.727, 7.261, 6.198], [7.322, 1.73, 5.172], [0.984, 5.829, 10.858], [3.856, 3.836, 11.459], [2.238, 5.775, 9.871], [1.306, 0.767, 5.641], [0.179, 10.134, 5.936], [1.735, 8.644, 11.06], [0.671, 2.4, 7.614], [4.44, 5.652, 13.17], [3.73, 6.478, 6.464], [7.495, 7.1, 5.438], [4.49, 1.018, 9.913], [7.357, 3.101, 6.079], [8.062, 1.868, 19.285], [10.745, 2.003, 20.05], [8.141, 7.17, 23.222], [1.477, 3.54, 19.519], [8.239, 1.874, 16.323], [9.289, 1.92, 23.65], [5.85, 3.806, 17.95], [9.615, 3.672, 21.837], [8.412, 9.057, 13.178], [7.725, 9.938, 17.696], [4.038, 5.416, 23.647], [1.641, 3.667, 21.644], [1.602, 8.92, 23.602], [1.11, 0.247, 19.32], [6.766, 0.681, 16.123], [9.29, 8.918, 23.65], [7.062, 3.51, 19.529], [6.89, 3.672, 21.637], [3.475, 1.784, 14.532], [4.597, 5.426, 18.2], [9.689, 5.836, 17.979], [8.141, 3.67, 23.223], [4.044, 8.924, 23.646], [6.848, 8.922, 23.591], [5.48, 8.922, 22.116], [8.678, 7.589, 18.606], [10.732, 8.921, 22.128], [4.044, 1.921, 23.646], [2.15, 2.714, 15.915], [4.36, 3.67, 21.829], [3.561, 6.975, 18.997], [2.292, 2.367, 12.963], [3.284, 4.127, 18.968], [4.365, 7.171, 21.837], [5.728, 5.429, 20.006], [5.48, 1.922, 22.116], [8.144, 0.169, 23.223], [1.6, 1.922, 23.604], [10.732, 1.921, 22.129], [2.894, 3.669, 23.227], [6.885, 0.269, 19.417], [10.823, 0.249, 17.517], [9.613, 7.173, 21.832], [6.844, 5.421, 23.594], [2.894, 7.17, 23.227], [6.891, 7.169, 21.635], [1.643, 7.173, 21.643], [8.266, 5.139, 19.286], [4.364, 0.173, 21.83], [0.632, 5.488, 19.912], [10.895, 8.925, 20.066], [2.899, 0.17, 23.228], [5.424, 0.274, 18.015], [7.047, 6.999, 19.578], [4.936, 1.631, 15.981], [8.646, 6.162, 16.405], [5.602, 1.941, 19.994], [1.596, 5.425, 23.595], [6.426, 9.029, 15.58], [9.286, 5.423, 23.646], [5.478, 5.42, 22.118], [6.016, 9.316, 13.465], [6.848, 1.923, 23.59], [8.788, 5.801, 12.71], [6.047, 7.011, 17.786], [7.95, 8.134, 16.691], [6.031, 8.829, 19.914], [9.617, 0.17, 21.837], [1.642, 0.169, 21.647], [6.892, 0.17, 21.637], [1.681, 7.425, 19.489], [10.728, 5.424, 22.122], [10.334, 1.651, 15.936], [2.438, 1.72, 18.96], [3.421, 5.166, 16.488], [3.351, 8.177, 16.137], [1.816, 4.4, 16.251], [1.227, 7.21, 11.809], [1.973, 0.2, 15.039], [3.034, 6.635, 14.72], [4.484, 8.748, 17.845], [1.174, 5.438, 15.034], [2.58, 9.55, 13.779], [4.796, 3.114, 13.816], [4.175, 10.384, 13.961], [1.178, 8.972, 16.457], [0.606, 4.129, 17.578], [4.316, 2.175, 18.048], [2.426, 9.287, 18.579], [0.787, 7.088, 17.743], [9.771, 7.405, 13.722], [9.578, 8.522, 15.7], [6.859, 1.894, 10.473]]}, "run_times": ["melt and quench of 2 cells with the learned potential PET-MAD, 64 runs (165 atoms): 2,286 to 6,324 s each on 4 vCPUs (AMD EPYC, Intel Xeon).", "r²SCAN relaxation, 128 runs (165 atoms): 93 to 1,275 s each on 16 vCPUs (AMD EPYC, Intel Xeon).", "HSE06 single point, 4 runs (165 atoms): 415 to 929 s each on 16 vCPUs (AMD EPYC, Intel Xeon)."]}